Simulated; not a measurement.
{"formula": "Pd2AuSb", "space_group": "Fm-3m", "property": "Mössbauer parameters", "of": {"nucleus": "197Au"}, "method": {"name": "r²SCAN", "program": "dft", "known_error": "In our tests on ten salts, and no alloy, its splittings missed the measured ones by 0.4 mm/s on average, and by as much where they were small."}, "notes": ["The parameters are for atoms at rest. They are calculated with harder PAW data than usual. Velocities are for the γ ray of 77.3 keV.", "The values leave out spin–orbit coupling."], "structure": {"cell": {"a": 6.515}, "sites": [["Pd", "8c", 0.25, 0.25, 0.25], ["Au", "4a", 0, 0, 0], ["Sb", "4b", 0.5, 0.5, 0.5]], "relaxed_in": "r²SCAN", "starting_structure": "a calculated one from the Alexandria database"}, "values": {"sites": {"Au": {"isomer_shift_mm_per_s": null, "quadrupole_splitting_mm_per_s": 0}}}, "ground_state": {"method": "r²SCAN", "program": "dft", "energy_above_hull_meV_per_atom": 65, "magnetic_order": "none"}, "notes_on_the_results": {"notes": ["At Au the isomer shift comes out as +0.27 mm/s.", "By Löwdin's projections, Au's d orbitals hold 9.75 electrons. These counts move charge from anions to cations, so they compare only between sites with like neighbours, and to about 0.03 electron.", "The isomer shift is against a source in Pt, from the density at the nucleus by a straight line that is fitted to the measured shifts of 12 sites. It misses those by nearly a fifth of their range, so the shift isn't given as a value."]}, "run_times": {"this_property": ["r²SCAN single point with electric field gradients, 2 runs (4 atoms, 800 eV cutoff): 30 s (18×18×18 k-mesh) and 64 s (24×24×24 k-mesh) on 4 vCPUs.", "r²SCAN single point (4 atoms, 15×15×15 k-mesh): 12 s on 4 vCPUs (Intel Xeon).", "Together these used 7.1 vCPU-minutes."]}}